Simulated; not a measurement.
{"formula": "MoO3", "space_group": "P-1", "property": "spin–orbit splittings at the band edges", "method": {"name": "r²SCAN with spin–orbit coupling", "program": "dft", "known_error": "In our tests on 11 semiconductors with no atom heavier than tellurium, r²SCAN's split-off energies were typically 5% under the measured ones (in Carrier and Wei, arXiv:cond-mat/0403409), while its gaps are usually too narrow, and its spin splittings have had only one test against measurement (Sakano et al., arXiv:1205.3005)."}, "notes": ["The bands, and so the gap, were made self-consistent with spin–orbit coupling, with no atom moved.", "The crystal has an inversion, which with time reversal keeps every level twofold, so no band's spins are split.", "Coordinates of k are in the reciprocal axes of the conventional cell.", "The remaining notes are on the crystal's structure and ground state.", "The gap in r²SCAN is typically 20 to 30% too narrow, by our tests."], "values": {"r²SCAN_gap_without_the_coupling_eV": 2.03, "r²SCAN_gap_with_the_coupling_eV": 2.03, "valence_top_at": "Γ", "conduction_bottom_at": "near k = (0.02, 0.02, 0.17)", "valence_spin_splitting_meV": 0, "valence_spin_splitting_coefficient_α_eV_Å": 0, "conduction_spin_splitting_meV": 0, "conduction_spin_splitting_coefficient_α_eV_Å": 0}, "measured": ["Measured on MoO3 (α): band gap 3.0 eV (approximate, reported values vary from 2.7 to 3.2 eV).", "Measured on MoO3 (Pnma): optical gap 3.05 eV (direct edge, optical spectra).", "Measured on MoO3 (Pnma): optical gap 3.05 eV (approximate)."], "structure": {"cell": {"a": 7.243, "b": 7.555, "c": 7.821, "alpha": 88.72, "beta": 88.91, "gamma": 88.82}, "sites": [["Mo", "2i", 0.2589, 0.0384, 0.288], ["Mo", "2i", 0.2493, 0.5331, 0.7085], ["Mo", "2i", 0.2508, 0.5419, 0.2129], ["Mo", "2i", 0.241, 0.0296, 0.7925], ["O", "2i", 0.0009, 0.9649, 0.7881], ["O", "2i", 0.0023, 0.4635, 0.2842], ["O", "2i", 0.2072, 0.0506, 0.5031], ["O", "2i", 0.2109, 0.5518, 0.9967], ["O", "2i", 0.2141, 0.2599, 0.7871], ["O", "2i", 0.2102, 0.7604, 0.2763], ["O", "2i", 0.2872, 0.2598, 0.224], ["O", "2i", 0.2891, 0.7605, 0.7133], ["O", "2i", 0.2889, 0.4838, 0.4968], ["O", "2i", 0.2917, 0.9825, 0.0032], ["O", "2i", 0.4975, 0.4634, 0.7884], ["O", "2i", 0.4993, 0.9641, 0.2924]], "relaxed_in": "r²SCAN", "starting_structure": "a guess, made by putting other elements into another crystal's structure, and relaxing or resizing it with learned potentials"}, "ground_state": {"method": "r²SCAN", "program": "dft", "energy_above_hull_meV_per_atom": 0, "magnetic_order": "none"}, "notes_on_the_results": {"notes": ["Without the coupling, neither edge is a threefold level that lies clear of the other bands, so no split-off energy is given."]}, "run_times": {"this_property": ["r²SCAN+SOC single point with band energies (32 atoms, 24 k-points, with a search for the band edges over many further k-points): 34 s on 16 vCPUs (AMD EPYC)."]}}